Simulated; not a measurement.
{"series": "The residual resistivity of PdSi (MnP type) with defects, about 6 for each 100 of all the crystal's sites", "what_changes": "the defect", "about": "These values are gathered from the members' own records, and the series may have further members that aren't given here. A pair of members is compared in the methods that have both. The methods disagree on it if two put it in opposite orders, each by more than any stated margin, and it's otherwise too close to tell if one is within that margin. Signs are counted likewise. A percentage is null where the mean size is within the margin. Agreement between methods doesn't show that they're right.", "quantities": [{"quantity": "the residual resistivity, in µΩ·cm", "methods_and_checks": ["The Kubo–Greenwood formula on plane-wave DFT in VASP, with our own extrapolation from an added scattering rate η to none, in three random supercells of about 200 sites, with their atoms at rest after relaxations by a learned potential and then PBEsol. The cells' scatter leaves a value unsure by several per cent or more, in all the methods alike, so close members' order is unsure. We didn't calculate whether a crystal would hold so much disorder. We compared about 680 of our results with about 3 defects for each 100 sites, in PBEsol, with the dilute limit by another method and program, which they needn't match exactly. In hosts with ample carriers, about 530 defects with no spin gave a median of 0.99 times that limit, with four fifths between 0.78 and 1.22 times, and all between 0.3 and 2.5. Another 70 weak scatterers, whose limit is under 5 µΩ·cm, gave 0.8 to 2.3 times, and 34 that were run with spin 0.2 to 1.9. In semimetals and other hosts with few carriers, 46 gave 0.1 to 3.3 times. That leaves out the cases that we call unresolved and ten whose guests lay in another place, and no larger amount was compared. The functionals share these errors, so their spread is no bound on them. This method narrowly passed its lab check on crystals. r²SCAN (or PBEsol, for three with moments) was off by a factor of 1.32 on average, where our limit for passing is 1.35, against the measured residual resistivities of 21 crystals with 2 to 26% of vacancies or solutes. It gave 0.6 to 1.3 times the measured value, but 3.5 times for one nitride whose perfect crystal is unstable. It put in the right order all ten pairs that differ only in amount, and whose measured values differ by over 20%. None had interstitials or exchanged atoms, and none was of NiAl, TiN, Ru, Mo, Rh or Ir."], "members": [{"member": "Pd on sites of Si", "note": "A cell changed its shape by 8%, which a film's surroundings might not allow. So it may no longer have the named structure.", "r²SCAN": 97.9, "PBEsol": 95.7, "LDA": 95.5}, {"member": "Si on sites of Pd", "note": "A cell changed its shape by 4%, which a film's surroundings might not allow.", "r²SCAN": 109.0, "PBEsol": 106.0, "LDA": 106.0}, {"member": "vacancies on sites of Pd", "note": "A cell changed its shape by 3%, which a film's surroundings might not allow.", "r²SCAN": 85.4, "PBEsol": 83.8, "LDA": 84.3}, {"member": "vacancies on sites of Si", "note": "A cell changed its shape by 6%, which a film's surroundings might not allow.", "r²SCAN": 99.7, "PBEsol": 94.6, "LDA": 94.0}], "agreement": {"margin": 2.0, "all methods": {"on_each_member's_sign": {"agree": 4, "disagree": 0}, "on_each_pair's_order": {"agree": 5, "disagree": 0, "too_close_to_tell": 1}}, "PBEsol against r²SCAN": {"on_each_member's_sign": {"agree": 4, "disagree": 0}, "on_each_pair's_order": {"agree": 5, "disagree": 0, "too_close_to_tell": 1}, "mean_difference": -2.98, "mean_absolute_difference_as_percent_of_the_mean_size": 3.0, "mean_absolute_difference_in_changes_between_members_as_percent_of_their_mean_size": 15.6}, "LDA against r²SCAN": {"on_each_member's_sign": {"agree": 4, "disagree": 0}, "on_each_pair's_order": {"agree": 5, "disagree": 0, "too_close_to_tell": 1}, "mean_difference": -3.05, "mean_absolute_difference_as_percent_of_the_mean_size": 3.1, "mean_absolute_difference_in_changes_between_members_as_percent_of_their_mean_size": 19.8}}}]}